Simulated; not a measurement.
{"title": "H₂O breaking the Si–Si chain bond of (*Si)(*SiH)₂SiH, with a second H₂O as the proton's relay, on Si(110), with one H on each top Si atom", "sort": "cleavage of a chain bond", "process": "chemical etching, by neutral molecules or atoms in a vacuum, with no ions, light or solvent", "equation": "(*Si)(*SiH)₂SiH + H₂O(g) + H₂O(g) → (*Si)(*SiH)SiH(OH) + *SiH₂ + H₂O(g)", "notation": "A star marks an atom that is bound to the rest of the solid, a dot a dangling bond, and (g) one molecule or atom in the gas.", "surface": "Si(110), with one H on each top Si atom.", "molecules": ["H₂O, water"], "series": [{"series": "A molecule breaks one of a surface atom's bonds (the proton's relay: H₂O; the surface: Si(110), with one H on each top Si atom; the site: 1; the bond: to *SiH (a chain bond); the atom's end groups: H; the atom's bonds to the solid: 3)", "what_changes": "the etchant", "here": "H₂O"}, {"series": "A molecule breaks one of a surface atom's bonds (the etchant: H₂O; the surface: Si(110), with one H on each top Si atom; the site: 1; the bond: to *SiH (a chain bond); the atom's end groups: H; the atom's bonds to the solid: 3)", "what_changes": "the proton's relay", "here": "H₂O"}, {"series": "A molecule breaks one of a surface atom's bonds (the etchant: H₂O; the proton's relay: H₂O; the surface: Si(110), with one H on each top Si atom; the site: 1; the atom's end groups: H; the atom's bonds to the solid: 3; the kind of bond: one to the solid)", "what_changes": "the bond", "here": "to *SiH (a chain bond)"}, {"series": "A molecule breaks one of a surface atom's bonds (the etchant: H₂O; the proton's relay: H₂O; the surface: Si(110), with one H on each top Si atom; the site: 1; the bond: to *SiH (a chain bond); the atom's bonds to the solid: 3)", "what_changes": "the atom's end groups", "here": "H"}, {"series": "A molecule breaks one of a surface atom's bonds (the etchant: H₂O; the proton's relay: H₂O; the atom's end groups: H; the atom's bonds to the solid: 3; the kind of bond: one to the solid)", "what_changes": "the surface and its site, and where an atom has unlike bonds the one that breaks", "here": "Si(110), with one H on each top Si atom; site 1; (*Si)(*SiH)₂SiH; bond to *SiH (a chain bond)"}], "method": {"slab": "The slab was cut from the bulk crystal, with 5 atomic layers and an H-capped back. The lowest layer and its H are held. For this record DFT relaxed all but the 24 held atoms of the slab's 84 (Si₆₀H₂₄), in a periodic cell of 11.53 by 10.87 Å at 90° (1.25 nm²) that is 27.5 Å high. The cell's sides and the held atoms' places were set beforehand, with our DFT code, another plane-wave PAW code.", "dft": "Plane-wave PAW DFT in VASP 6.6.1, with a cutoff of 500 eV, a 2×2 mesh of k-points shifted from Γ by 0.5 and 0.5 of a step, Gaussian smearing of 0.01 eV and a dipole correction. Each gas is one molecule in a box, at the same cutoff. The PAW datasets are VASP's H_GW, O_GW_new and Si, whose projectors are applied in real space on slabs. Structures were converged on r²SCAN+rVV10's own forces, to 0.03 eV/Å unless a doubt says otherwise, by our optimiser, in which a learned potential only chooses the next point. Each energy is then a single point from a fresh start, with its total moment held at a whole number. Where a closed shell on a slab had orbitals that polarise easily, or a narrow gap, a start with opposed moments was tried too, and a triplet if that won, if the gap was narrow or, in r²SCAN+rVV10, if one atom had filled and empty levels close together. A molecule with a small gap was tried at other total moments. Other methods began from r²SCAN+rVV10's moments, and on a slab kept an open shell's total. The lowest state is given, and that search can miss a lower one. The values in HSE06-D3(BJ), rev-vdW-DF2 and RPBE are such single points on r²SCAN+rVV10's structures, and not those methods' own minima or saddles. RPBE has no dispersion term, so can put a state that dispersion binds, as it does a large adsorbed molecule, far too high. Short launches in RPBE start each run, seed its spins, and print the charges of r²SCAN+rVV10's orbitals, which they then hold still. Their energies and forces, of which VASP can warn, aren't used. HSE06's exact exchange is on VASP's coarser grid (PRECFOCK = Fast), which by an estimate puts about 1% of such cases off by 0.02 to 0.05 eV, or over 10% of a small value.", "search": "Paths were searched with the potential PET-MAD (PET-MAD-S 1.6, learned from r²SCAN without spin), with D3(BJ) added. From 2 choices of reacting atoms it relaxed 172 poses with the bonds half made, tried to climb from 22 of them to saddles, and drove the bonds from 16 other starts, and found 5 paths, repeats included. 5 of the lowest paths were then tried in DFT. The record gives one that runs downhill from the gas if there is one, and otherwise the lowest, preferring those without side reactions. Each saddle has a negative curvature in DFT, and was followed down on both sides. A lower path, or another reaction altogether, may exist. Any barrier between the gas and the path's start wasn't searched for in DFT. Beside those counts, a second search from 35 new starts, with another learned potential, offered DFT two further paths. The lowest product was also sought by a second search, from new starts.", "clusters": "A value “on a cluster” is the slab's in HSE06-D3(BJ), plus the named method's less HSE06-D3(BJ)'s on H18O2Si6, which is cut from each structure around the reacting atoms, with H on its 10 cut bonds. A gas is its own cluster. Those runs are PySCF's, all-electron and scalar-relativistic (X2C), with density fitting and no counterpoise correction. The functionals are in x2c-TZVPPall with added diffuse functions, and the VV10 and rVV10 terms are evaluated on densities that were converged without them. CCSD(T) is on restricted Hartree–Fock orbitals in x2c-TZVPPall, with a frozen core, and without the empty natural orbitals that MP2 and HSE06 hardly fill. MP2 adds those orbitals and the step to x2c-QZVPPall with diffuse functions, without extrapolating. Whatever the cluster leaves out, such as most of a molecule's binding by dispersion, stays the hybrid's. As a test of the cut, the change from r²SCAN+rVV10 to HSE06-D3(BJ) in the barrier differs by 0.07 eV between cluster and slab, or 3% of that value. In six steps of deposition, ωB97M-V's values on a cluster lay a mean 0.07 eV (6%) from its values on the whole slab in our DFT code, mostly binding more, and 0.19 eV (25%) for one adsorption.", "zero_point_terms": "They are harmonic, from the vibrations of 16 atoms at and around the reacting bonds, with all the others held. DFT's are from central differences of 0.03 Å, which soften the turning of an X–H, so that a free H₂'s or HF's reads up to about 200i cm⁻¹. "}, "known_errors": ["Where 17 saddles from the same search were set against experiments, mostly for small molecules on silicon and metals, r²SCAN+rVV10's energy from the gas was off by 0.38 eV on average (70% of their mean size), and too low in 16. Against seven measured activation energies of eliminations from silanes, halodisilanes and germanes in the gas, r²SCAN+rVV10 with zero-point terms was off by 0.18 eV on average (8%), and missed our mark on the changes between like reactions (0.28 eV off, or about 100% of their mean size). On those molecules ωB97M-V (7%) and CCSD(T) (5%) met our marks. The highest step of one atom's removal didn't predict the measured activation energies of eight whole etches of Si and SiO₂, and missed our mark. Three of those, all by halogens or their atoms, had a stage for which no path to a stable product was found, and the other five were off by 0.8 eV on average (about 80%). These checks, and any counts of repeated searches, are from calculations in our DFT code, another code. The quickest 26 of 28 steps that were searched afresh in both codes had the same sort of outcome, though in one a search found only a part of the path. Their r²SCAN+rVV10 barriers and other energies differed by a mean 0.018 eV (under 2%), and by at most 0.05 eV but for two reaction energies (0.13 and 0.28 eV), whose searches probably found different products. The other 2 weren't compared.", "In a random 44 steps with a whole barrier, a harder search from another seed moved that by a mean 0.04 eV (3%), and lowered no highest saddle by over 0.05 eV, but in two it found only a barrier 0.3 or 0.5 eV (5 or 48%) higher. Of eight with a partial or stray path, it lowered one by 1.05 eV (75% of those barriers' mean). Of 11 with no barrier, it gave a saddle in one. ", "Energies are electronic ones, extrapolated to no smearing, with no zero-point, thermal or entropy terms and no spin–orbit coupling. They hold for this slab and coverage, and the slab's size wasn't varied for this case."], "doubts": ["Some of these results are doubtful; see the notes after them."], "reacting_bonds": {"mechanism_searched": "The reacting Si atom gains OH, and the Si atom from which it parts gains H. The proton goes by way of a second H₂O, which takes it and gives up one of its own.", "site_and_mechanism": "by a relay", "bonds_to_form": ["Si49–O85", "O88–H86", "Si56–H89"], "bonds_to_break": ["O85–H86", "O88–H89", "Si49–Si56"]}, "outcome": "One saddle was found on the path.", "values": [{"quantity": "barrier", "definition": "The energy of the saddle less that of the path's start.", "eV": {"r²SCAN+rVV10": 1.92, "CCSD(T) on a cluster": 2.25, "HSE06-D3(BJ)": 1.95, "rev-vdW-DF2": 1.87, "RPBE": 2.37, "ωB97M-V on a cluster": 2.08}, "agreement": "The slab's 3 methods with dispersion span 0.08 eV, or 4% of r²SCAN+rVV10's value.", "zero_point_term_to_add_eV": {"r²SCAN+rVV10": -0.05}}, {"quantity": "saddle's energy from the gas", "definition": "The energy of the saddle less that of the reactants apart. It's negative where the saddle lies below the gas's level.", "eV": {"r²SCAN+rVV10": 1.4, "CCSD(T) on a cluster": 1.8, "HSE06-D3(BJ)": 1.47, "rev-vdW-DF2": 1.38, "RPBE": 2.28, "ωB97M-V on a cluster": 1.59}, "agreement": "The slab's 3 methods with dispersion agree on the sign, and span 0.09 eV, or 6% of r²SCAN+rVV10's value. RPBE, without dispersion, has the same sign as r²SCAN+rVV10.", "zero_point_term_to_add_eV": {"r²SCAN+rVV10": 0.07}}, {"quantity": "reverse barrier", "definition": "The energy of the saddle less that of the path's end.", "eV": {"r²SCAN+rVV10": 1.53, "CCSD(T) on a cluster": 1.86, "HSE06-D3(BJ)": 1.47, "rev-vdW-DF2": 1.44, "RPBE": 1.58, "ωB97M-V on a cluster": 1.77}, "agreement": "The slab's 3 methods with dispersion span 0.09 eV, or 6% of r²SCAN+rVV10's value.", "zero_point_term_to_add_eV": {"r²SCAN+rVV10": -0.02}}, {"quantity": "adsorption energy", "definition": "The energy of the path's start less that of the reactants apart. It's negative where the gas binds, before it reacts. Only places near the reacting sites were searched.", "eV": {"r²SCAN+rVV10": -0.53, "CCSD(T) on a cluster": -0.45, "HSE06-D3(BJ)": -0.49, "rev-vdW-DF2": -0.49, "RPBE": -0.09, "ωB97M-V on a cluster": -0.49}, "agreement": "The slab's 3 methods with dispersion agree on the sign, and span 0.04 eV, or 8% of r²SCAN+rVV10's value. RPBE, without dispersion, has the same sign as r²SCAN+rVV10.", "zero_point_term_to_add_eV": {"r²SCAN+rVV10": 0.12}}, {"quantity": "reaction energy", "definition": "The energy of the products apart less that of the reactants apart. It's negative where the step releases energy. The surface after was relaxed from this path's end, and may not be in its lowest form.", "eV": {"r²SCAN+rVV10": 0.21, "CCSD(T) on a cluster": 0.25, "HSE06-D3(BJ)": 0.32, "rev-vdW-DF2": 0.28, "RPBE": 0.8, "ωB97M-V on a cluster": 0.14}, "agreement": "The slab's 3 methods with dispersion agree on the sign, and span 0.11 eV, or 52% of r²SCAN+rVV10's value. RPBE, without dispersion, has the same sign as r²SCAN+rVV10.", "zero_point_term_to_add_eV": {"r²SCAN+rVV10": 0.03}}, {"quantity": "reaction energy before anything leaves", "definition": "The energy of the path's end less that of the reactants apart.", "eV": {"r²SCAN+rVV10": -0.14, "CCSD(T) on a cluster": -0.05, "HSE06-D3(BJ)": 0.0, "rev-vdW-DF2": -0.05, "RPBE": 0.7, "ωB97M-V on a cluster": -0.18}, "agreement": "The slab's 3 methods with dispersion span 0.14 eV, or 100% of r²SCAN+rVV10's value. RPBE, without dispersion, has the opposite sign to r²SCAN+rVV10.", "zero_point_term_to_add_eV": {"r²SCAN+rVV10": 0.09}}, {"quantity": "desorption energy of what leaves", "definition": "The energy of the products apart less that of the path's end. It includes the surface's relaxation afterwards, and no barrier to it was searched for.", "eV": {"r²SCAN+rVV10": 0.35, "CCSD(T) on a cluster": 0.3, "HSE06-D3(BJ)": 0.32, "rev-vdW-DF2": 0.33, "RPBE": 0.1, "ωB97M-V on a cluster": 0.33}, "agreement": "The slab's 3 methods with dispersion agree on the sign, and span 0.03 eV, or 9% of r²SCAN+rVV10's value. RPBE, without dispersion, has the same sign as r²SCAN+rVV10.", "zero_point_term_to_add_eV": {"r²SCAN+rVV10": -0.06}}], "rate_constants": {"about": "log₁₀ of rates in s⁻¹ over one saddle at one site, by harmonic transition-state theory. Each takes its method's energies, and r²SCAN+rVV10's quantum vibrations of the atoms that the zero-point terms cover, with those under 50 cm⁻¹ raised to that. The spread is that of the methods with dispersion. It isn't the whole error, since tunnelling, other paths, anharmonic motion and the other atoms' entropy are left out. None is given where a barrier is too low for the theory, or from a molecule that the method binds by under 3kT. They haven't been checked against measurements, and aren't rates of growth or etching.", "tables": [{"of": "From the path's start over the saddle. The molecule can desorb instead, so this doesn't rank gases by how readily they react.", "rates": [{"celsius": 25, "log10_per_second": {"r²SCAN+rVV10": -21.4, "CCSD(T) on a cluster": -27.0, "HSE06-D3(BJ)": -21.9, "rev-vdW-DF2": -20.6, "RPBE": null, "ωB97M-V on a cluster": -24.1}, "spread_in_decades": 6.4}, {"celsius": 250, "log10_per_second": {"r²SCAN+rVV10": -8.5, "CCSD(T) on a cluster": -11.7, "HSE06-D3(BJ)": -8.8, "rev-vdW-DF2": -8.0, "RPBE": null, "ωB97M-V on a cluster": -10.0}, "spread_in_decades": 3.7}, {"celsius": 600, "log10_per_second": {"r²SCAN+rVV10": -1.7, "CCSD(T) on a cluster": -3.6, "HSE06-D3(BJ)": -1.9, "rev-vdW-DF2": -1.5, "RPBE": null, "ωB97M-V on a cluster": -2.7}, "spread_in_decades": 2.1}]}, {"of": "Backwards from the path's end over the saddle. The molecule can desorb instead, so this doesn't rank gases by how readily they react.", "rates": [{"celsius": 25, "log10_per_second": {"r²SCAN+rVV10": -14.3, "CCSD(T) on a cluster": -19.7, "HSE06-D3(BJ)": -13.2, "rev-vdW-DF2": -12.6, "RPBE": null, "ωB97M-V on a cluster": -18.3}, "spread_in_decades": 7.1}, {"celsius": 250, "log10_per_second": {"r²SCAN+rVV10": -3.6, "CCSD(T) on a cluster": -6.7, "HSE06-D3(BJ)": -3.0, "rev-vdW-DF2": -2.7, "RPBE": null, "ωB97M-V on a cluster": -5.9}, "spread_in_decades": 4.0}, {"celsius": 600, "log10_per_second": {"r²SCAN+rVV10": 2.0, "CCSD(T) on a cluster": 0.1, "HSE06-D3(BJ)": 2.3, "rev-vdW-DF2": 2.5, "RPBE": null, "ωB97M-V on a cluster": 0.6}, "spread_in_decades": 2.4}]}]}, "notes": ["A separate search over sites and conformers found no product of this equation alone that lies more than 0.05 eV below this path's."], "states": {"about": "All of these are r²SCAN+rVV10's, unless a key names another method. An atom's number is its place in the cell, and a bonded neighbour is any atom within about 1.3 times the sum of the covalent radii, which at a saddle can be a mere contact. Energies count from the surface before the step, with any arriving gas far away. An imaginary wavenumber is from DFT's curvature along a direction that the optimiser's model gave, so its size is roughly a lower limit. Stiff vibrations are the harmonic ones above 1300 cm⁻¹, of the atoms around the reacting bonds alone. A slab's gap and edges are those of the whole thin slab at its k-points, surface states and underside included, so they aren't the material's own. Those points omit Γ, so they can overstate even the slab's gap, and serve only to compare states. Where a molecule has no bound empty level, its LUMO is a state of its box. The dipole is the whole cell's, and is positive where its positive end is on top. Bader's charges are left out where their basins were doubtful, and on a slab with covalent bonds between like atoms, where their signs can mislead. Hirshfeld's are on another scale, and are usually several times smaller. ", "in_order": [{"state": "the surface before the step", "is": "a minimum", "lengths_Å": {"Si49–Si56": 2.34}, "stiff_vibrations_per_cm": [2145, 2145, 2147, 2151], "bonded_neighbours_Å": {"Si49": "H73 1.49, Si56 2.34, Si58 2.34, Si46 2.35", "Si56": "H80 1.49, Si53 2.34, Si49 2.34, Si38 2.35"}, "hirshfeld_charges_e": {"Si49": 0.07, "Si56": 0.07}, "gap_eV": {"r²SCAN+rVV10": 2.07, "HSE06-D3(BJ)": 2.51}, "band_edges_from_the_vacuum_eV": {"r²SCAN+rVV10": {"highest_filled": -5.31, "lowest_empty": -3.23}, "HSE06-D3(BJ)": {"highest_filled": -5.54, "lowest_empty": -3.03}}, "dipole_e_Å": 0.0}, {"state": "the first arriving gas", "is": "a molecule of H₂O", "lengths_Å": {"O85–H86": 0.96}, "stiff_vibrations_per_cm": [1629, 3778, 3882], "bonded_neighbours_Å": {"O85": "H86 0.96, H87 0.96", "H86": "O85 0.96"}, "hirshfeld_charges_e": {"O85": -0.31, "H86": 0.15}, "homo_lumo_gap_eV": {"r²SCAN+rVV10": 7.19, "HSE06-D3(BJ)": 7.95}}, {"state": "the second arriving gas", "is": "a molecule of H₂O", "lengths_Å": {"O88–H89": 0.96}, "stiff_vibrations_per_cm": [1629, 3778, 3882], "bonded_neighbours_Å": {"O88": "H89 0.96, H90 0.96", "H89": "O88 0.96"}, "hirshfeld_charges_e": {"O88": -0.31, "H89": 0.15}, "homo_lumo_gap_eV": {"r²SCAN+rVV10": 7.19, "HSE06-D3(BJ)": 7.95}}, {"state": "the path's start", "is": "a minimum", "energy_eV": -0.53, "lengths_Å": {"Si49–O85": 3.27, "O88–H86": 1.87, "Si56–H89": 5.03, "O85–H86": 0.97, "O88–H89": 0.97, "Si49–Si56": 2.34}, "bonded_neighbours_Å": {"Si49": "H73 1.49, Si58 2.34, Si56 2.34, Si46 2.36", "Si56": "H80 1.49, Si49 2.34, Si53 2.34, Si38 2.35", "O85": "H87 0.96, H86 0.97", "H86": "O85 0.97", "O88": "H90 0.96, H89 0.97", "H89": "O88 0.97"}, "hirshfeld_charges_e": {"Si49": 0.08, "Si56": 0.07, "O85": -0.3, "H86": 0.1, "O88": -0.25, "H89": 0.14}, "gap_eV": {"r²SCAN+rVV10": 2.07, "HSE06-D3(BJ)": 2.51}, "dipole_e_Å": 0.04}, {"state": "the saddle", "is": "a saddle", "energy_eV": 1.4, "lengths_Å": {"Si49–O85": 1.75, "O88–H86": 1.13, "Si56–H89": 2.09, "O85–H86": 1.32, "O88–H89": 1.07, "Si49–Si56": 3.22}, "angles_deg": {"H86–O85–Si49": 106, "Si56–Si49–O85": 73, "O85–H86–O88": 162, "H89–O88–H86": 92, "O88–H89–Si56": 157, "Si49–Si56–H89": 65}, "imaginary_wavenumber_per_cm": 489, "bonded_neighbours_Å": {"Si49": "H73 1.49, O85 1.75, Si58 2.34, Si46 2.35", "Si56": "H80 1.52, Si38 2.32, Si53 2.36", "O85": "H87 0.97, Si49 1.75", "H86": "O88 1.13", "O88": "H90 0.97, H89 1.07, H86 1.13", "H89": "O88 1.07"}, "hirshfeld_charges_e": {"Si49": 0.17, "Si56": -0.06, "O85": -0.2, "H86": 0.12, "O88": -0.13, "H89": 0.09}, "gap_eV": {"r²SCAN+rVV10": 1.86, "HSE06-D3(BJ)": 2.29}, "dipole_e_Å": 0.29}, {"state": "the path's end", "is": "a minimum", "energy_eV": -0.14, "lengths_Å": {"Si49–O85": 1.64, "O88–H86": 0.96, "Si56–H89": 1.48, "O85–H86": 3.18, "O88–H89": 2.91, "Si49–Si56": 3.56}, "bonded_neighbours_Å": {"Si49": "H73 1.48, O85 1.64, Si58 2.36, Si46 2.38", "Si56": "H89 1.48, H80 1.50, Si38 2.31, Si53 2.33", "O85": "H87 0.98, Si49 1.64", "H86": "O88 0.96", "O88": "H86 0.96, H90 0.96", "H89": "Si56 1.48"}, "hirshfeld_charges_e": {"Si49": 0.22, "Si56": 0.11, "O85": -0.29, "H86": 0.18, "O88": -0.23, "H89": -0.08}, "gap_eV": {"r²SCAN+rVV10": 2.06, "HSE06-D3(BJ)": 2.49}, "dipole_e_Å": 0.28}, {"state": "the surface after the step", "is": "a minimum", "lengths_Å": {"Si49–O85": 1.65, "Si56–H89": 1.49, "Si49–Si56": 3.61}, "stiff_vibrations_per_cm": [2132, 2153, 2177, 2190, 2225, 3790], "bonded_neighbours_Å": {"Si49": "H73 1.48, O85 1.65, Si58 2.36, Si46 2.37", "Si56": "H89 1.49, H80 1.49, Si38 2.32, Si53 2.34", "O85": "H87 0.96, Si49 1.65", "H89": "Si56 1.49"}, "hirshfeld_charges_e": {"Si49": 0.22, "Si56": 0.12, "O85": -0.28, "H89": -0.08}, "gap_eV": {"r²SCAN+rVV10": 2.06, "HSE06-D3(BJ)": 2.49}, "band_edges_from_the_vacuum_eV": {"r²SCAN+rVV10": {"highest_filled": -5.42, "lowest_empty": -3.36}, "HSE06-D3(BJ)": {"highest_filled": -5.67, "lowest_empty": -3.18}}, "dipole_e_Å": -0.09}, {"state": "the leaving gas", "is": "a molecule of H₂O", "lengths_Å": {"O88–H86": 0.96}, "stiff_vibrations_per_cm": [1629, 3778, 3882], "bonded_neighbours_Å": {"H86": "O88 0.96", "O88": "H90 0.96, H86 0.96"}, "hirshfeld_charges_e": {"H86": 0.15, "O88": -0.31}, "homo_lumo_gap_eV": {"r²SCAN+rVV10": 7.19, "HSE06-D3(BJ)": 7.96}}]}, "structures": {"about": "Positions in Å of the reacting groups and the atoms that hold them, with the vacuum along +z. The minima and saddles are r²SCAN+rVV10's. The slab is periodic in its plane, so two bonded atoms may be printed a cell apart.", "the path's start": "Si38 3.84 6.78 12.96; Si46 5.76 2.74 12.98; Si49 5.77 4.10 14.92; Si53 1.93 4.09 14.87; Si56 3.84 5.43 14.89; Si58 7.69 5.43 14.87; H73 5.77 3.17 16.09; H80 3.81 6.33 16.08; O85 6.07 5.37 17.91; H86 6.47 6.24 18.12; H87 5.48 5.18 18.65; O88 7.30 7.91 18.27; H89 7.00 8.37 17.48; H90 8.26 7.83 18.16", "the saddle": "Si38 3.82 6.81 12.93; Si46 5.75 2.67 12.98; Si49 6.28 3.61 15.08; Si53 2.03 4.16 14.83; Si56 3.82 5.69 14.96; Si58 7.73 5.44 14.87; H73 7.31 2.63 15.52; H80 3.04 6.71 15.77; O85 5.31 3.34 16.52; H86 5.45 4.43 17.25; H87 4.36 3.34 16.32; O88 5.44 5.50 17.60; H89 4.99 5.82 16.68; H90 6.35 5.84 17.55", "the path's end": "Si38 3.79 6.88 12.86; Si46 5.78 2.70 13.03; Si49 6.35 3.54 15.19; Si53 1.99 4.10 14.86; Si56 3.61 5.79 14.88; Si58 7.73 5.43 14.93; H73 7.41 2.55 15.51; H80 3.14 6.78 15.90; O85 5.31 3.31 16.43; H86 4.68 5.28 18.84; H87 4.84 4.03 16.89; O88 4.11 5.18 18.07; H89 4.99 5.47 15.31; H90 3.96 6.07 17.74"}, "notes_on_the_results": {"doubts": ["Another proposed path, which might be lower, came to nothing in DFT. It reacted in another way first."]}, "run_times": ["search for the step's paths with the learned potential PET-MAD and D3(BJ) (90 atoms): 3,975 s on 16 vCPUs (AMD EPYC).", "starts for a second search with the learned potential PET-MAD and D3(BJ) (90 atoms): 259 s on 8 vCPUs (AMD EPYC).", "searches for saddles and their ends with a learned potential, and not DFT (90 atoms): 99 s on one shared H100.", "single points on a second search's paths with the learned potential PET-MAD and D3(BJ) (90 atoms): 285 s on 4 vCPUs (AMD EPYC).", "search for the lowest product with the learned potential PET-MAD and D3(BJ), 2 runs (87 to 90 atoms): 217 to 357 s each on 16 vCPUs (AMD EPYC).", "first guesses at the step's saddles with the learned potential PET-MAD and D3(BJ) (87 atoms): 174 s on 16 vCPUs (AMD EPYC).", "relaxations with a learned potential, and not DFT (87 atoms): 35 s on one shared H100.", "checks of the proposed structures with the learned potential PET-MAD and D3(BJ) (87 atoms): 21 s on 8 vCPUs (AMD EPYC).", "single points of a molecule or a capped cluster in HSE06-D3(BJ), ωB97M-V, r²SCAN+rVV10, in a triple-zeta basis, in PySCF, 7 runs (3 to 26 atoms): 10 to 257 s each on 8 vCPUs (AMD EPYC, Intel Xeon).", "CCSD(T) of a molecule or a capped cluster in a triple-zeta basis, with MP2 in a quadruple-zeta one, in PySCF, 3 runs (3 to 20 atoms): 6 to 280 s each on 8 vCPUs (AMD EPYC, Intel Xeon).", "CCSD(T) of a molecule or a capped cluster in a triple-zeta basis, with MP2 in a quadruple-zeta one, in PySCF, 4 runs (23 to 26 atoms): 409 to 867 s each on 16 vCPUs (AMD EPYC, Intel Xeon)."]}